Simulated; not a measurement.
{"formula": "KTcO4", "space_group": "I4_1/a", "property": "refractive index and optical absorption", "method": {"name": "r²SCAN by independent particles, moved to HSE06's gap, without excitons, local fields, phonons or spin–orbit coupling", "program": "dft", "known_error": "In our tests on 54 crystals with direct gaps over 1.2 eV, it missed the refractive index measured below the gap by 3% on average, while Abbe numbers were about a quarter too high, and absorption near the edge was often only half the measured."}, "notes": ["The onsets share the error of HSE06's gap. In our tests on 35 oxides of early transition metals to which it gave over 4 eV, HSE06's gap was always wider than the measured one, mostly an edge of absorption, by 1.0 eV on average.", "The remaining notes are on the crystal's structure and ground state.", "The gap in r²SCAN is typically 20 to 30% too narrow, by our tests."], "caution": "The crystal's structure or ground state is in some doubt; see the notes after the results.", "structure": {"origin_choice": 2, "cell": {"a": 5.657, "c": 12.62}, "sites": [["K", "4a", 0, 0.25, 0.125], ["Tc", "4b", 0, 0.25, 0.625], ["O", "16f", 0.1198, 0.0314, 0.7024]], "relaxed_in": "r²SCAN", "starting_structure": "a calculated one from the Materials Project"}, "values": {"refractive_index_at_long_wavelengths": 1.92, "electronic_permittivity": 3.68, "refractive_index_at_589_nm": 1.98, "refractive_index_at_589_nm_by_polarisation": {"across c": 1.98, "along c": 1.97}, "birefringence_at_long_wavelengths": 0.007, "birefringence_at_589_nm": 0.006, "abbe_number": 22, "onset_of_direct_absorption_at_1_per_μm_eV": 4.92, "onset_above_band_gap_eV": 0.14, "onset_of_direct_absorption_at_10_per_μm_eV": 4.99, "direct_absorption_at_589_nm_per_μm": 0, "efficiency_of_an_ideal_solar_cell_0.5_μm_thick_by_direct_absorption_percent": 0.0}, "ground_state": {"method": "r²SCAN", "program": "dft", "energy_above_hull_meV_per_atom": 0, "magnetic_order": "none"}, "notes_on_the_results": {"notes": ["Every transition is moved up by 1.05 eV, which makes the least direct gap 4.77 eV, as in HSE06. That is also its band gap.", "The transition across r²SCAN's least direct gap, at Γ, is forbidden or nearly so: its Kane energy 2|p|²/m is under 0.01 eV. The first transition at that point whose mean Kane energy is 1 eV or more lies 0.47 eV higher.", "The polarisations' onsets lie close together: their spread, from where one reaches 1 per μm to where all do, is 0.05 eV.", "Up to 12 eV, the mean ε₂, smoothed, has 5 peaks, of which the lowest in energy and the most prominent are 11 at 5.4 eV, 4.8 at 8.4 eV, 8.4 at 9.1 eV and 3.9 at 11.4 eV.", "The remaining notes are on the crystal's structure and ground state.", "Learned potentials relaxed some other structures of this formula and put them higher, and DFT didn't calculate them, so one may still be lower."]}, "run_times": {"this_property": ["HSE06 single point with band energies (12 atoms, 32 k-points, bands at 2 k-points): 11 s on 16 vCPUs (AMD EPYC).", "r²SCAN single point with independent-particle optics, 2 runs (12 atoms, 75 k-points): 11 s (1 k-point for the optics, 33 empty bands) and 80 s (52 empty bands) on 4 vCPUs (AMD EPYC).", "Together these used 9.0 vCPU-minutes."]}}